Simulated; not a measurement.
{"series": "Exchange of hydroxide, oxide or water for C₂H₅NO₂, to give Zr(IV) with 1 × acetohydroxamate, at a net charge of q", "what_changes": "the net charge q, by protons", "about": "These values are gathered from the members' own records, and the series may have further members that aren't given here. A pair of members is compared in the methods that have both. The methods disagree on it if two put it in opposite orders, each by more than any stated margin, and it's otherwise too close to tell if one is within that margin. Signs are counted likewise. A percentage is null where the mean size is within the margin. Agreement between methods doesn't show that they're right.", "quantities": [{"quantity": "log₁₀ K of exchange, with 12 outer waters", "methods_and_checks": ["Single points in def2-TZVPD and SMD water, with any CCSD(T) in a local approximation (DLPNO) and near its basis limit, on B3LYP-D4's structures and vibrations of the lowest forms that a learned potential proposed, at 25 °C. Any CCSD(T) has ωB97M-V's outer waters. All methods share their arrangements, which scatter by about 6 kJ/mol a solute, so small differences between members may be chance. We found too few measured constants of this sort to check it. As a rough guide, this is the check of our binding constants. Against 553 binding constants that were measured, or follow from measured constants, ωB97M-V's values with 12 outer waters were 2.5 powers of ten off on average (50% of their mean size), with a mean error of +1.8."], "members": [{"member": "q = +2", "note": "[Zr(OH)₂(H₂O)₆]²⁺ + C₂H₅NO₂ ⇌ [Zr(C₂H₄NO₂)(OH)(H₂O)₄]²⁺ + 3 H₂O.", "ωB97M-V": 6.5, "PBE0-D3(BJ)": 10.8, "r²SCAN-D4": 8.2, "CCSD(T)": 8.4}, {"member": "q = 0", "note": "[Zr(OH)₄(H₂O)₂] + C₂H₅NO₂ ⇌ [Zr(C₂H₄NO₂)(OH)₃(H₂O)] + 2 H₂O.", "ωB97M-V": 7.5, "PBE0-D3(BJ)": 8.7, "r²SCAN-D4": 7.8, "CCSD(T)": 8.5}], "agreement": {"margin": 0.5, "all methods": {"on_each_member's_sign": {"agree": 2, "disagree": 0}, "on_each_pair's_order": {"agree": 0, "disagree": 1}}, "PBE0-D3(BJ) against ωB97M-V": {"on_each_member's_sign": {"agree": 2, "disagree": 0}, "on_each_pair's_order": {"agree": 0, "disagree": 1}, "mean_difference": 2.75, "mean_absolute_difference_as_percent_of_the_mean_size": 39.3, "mean_absolute_difference_in_changes_between_members_as_percent_of_their_mean_size": 310.0}, "r²SCAN-D4 against ωB97M-V": {"on_each_member's_sign": {"agree": 2, "disagree": 0}, "on_each_pair's_order": {"agree": 0, "disagree": 0, "too_close_to_tell": 1}, "mean_difference": 1.0, "mean_absolute_difference_as_percent_of_the_mean_size": 14.3, "mean_absolute_difference_in_changes_between_members_as_percent_of_their_mean_size": 140.0}, "CCSD(T) against ωB97M-V": {"on_each_member's_sign": {"agree": 2, "disagree": 0}, "on_each_pair's_order": {"agree": 0, "disagree": 0, "too_close_to_tell": 1}, "mean_difference": 1.45, "mean_absolute_difference_as_percent_of_the_mean_size": 20.7, "mean_absolute_difference_in_changes_between_members_as_percent_of_their_mean_size": 90.0}}}, {"quantity": "log₁₀ K of exchange, with no outer waters", "methods_and_checks": ["Single points in def2-TZVPD and SMD water, with any CCSD(T) in a local approximation (DLPNO) and near its basis limit, on B3LYP-D4's structures and vibrations of the lowest forms that a learned potential proposed, at 25 °C. Each species' form was chosen by ωB97M-V, allowing for outer waters, and so needn't be its lowest without them, or in another method. We found too few measured constants of this sort to check it. As a rough guide, this is the check of our binding constants. Against 553 binding constants that were measured, or follow from measured constants, ωB97M-V's values with no outer waters were 9.3 powers of ten off on average (185% of their mean size), with a mean error of +9.3."], "members": [{"member": "q = +2", "note": "[Zr(OH)₂(H₂O)₆]²⁺ + C₂H₅NO₂ ⇌ [Zr(C₂H₄NO₂)(OH)(H₂O)₄]²⁺ + 3 H₂O.", "ωB97M-V": 12.4, "PBE0-D3(BJ)": 13.8, "r²SCAN-D4": 12.0, "LC-ωPBE-D3(BJ)": 14.2, "CCSD(T)": 14.2}, {"member": "q = 0", "note": "[Zr(OH)₄(H₂O)₂] + C₂H₅NO₂ ⇌ [Zr(C₂H₄NO₂)(OH)₃(H₂O)] + 2 H₂O.", "ωB97M-V": 9.4, "PBE0-D3(BJ)": 10.0, "r²SCAN-D4": 9.6, "LC-ωPBE-D3(BJ)": 10.1, "CCSD(T)": 10.4}], "agreement": {"margin": 0.5, "all methods": {"on_each_member's_sign": {"agree": 2, "disagree": 0}, "on_each_pair's_order": {"agree": 1, "disagree": 0}}, "PBE0-D3(BJ) against ωB97M-V": {"on_each_member's_sign": {"agree": 2, "disagree": 0}, "on_each_pair's_order": {"agree": 1, "disagree": 0}, "mean_difference": 1.0, "mean_absolute_difference_as_percent_of_the_mean_size": 9.2, "mean_absolute_difference_in_changes_between_members_as_percent_of_their_mean_size": 26.7}, "r²SCAN-D4 against ωB97M-V": {"on_each_member's_sign": {"agree": 2, "disagree": 0}, "on_each_pair's_order": {"agree": 1, "disagree": 0}, "mean_difference": -0.1, "mean_absolute_difference_as_percent_of_the_mean_size": 2.8, "mean_absolute_difference_in_changes_between_members_as_percent_of_their_mean_size": 20.0}, "LC-ωPBE-D3(BJ) against ωB97M-V": {"on_each_member's_sign": {"agree": 2, "disagree": 0}, "on_each_pair's_order": {"agree": 1, "disagree": 0}, "mean_difference": 1.25, "mean_absolute_difference_as_percent_of_the_mean_size": 11.5, "mean_absolute_difference_in_changes_between_members_as_percent_of_their_mean_size": 36.7}, "CCSD(T) against ωB97M-V": {"on_each_member's_sign": {"agree": 2, "disagree": 0}, "on_each_pair's_order": {"agree": 1, "disagree": 0}, "mean_difference": 1.4, "mean_absolute_difference_as_percent_of_the_mean_size": 12.8, "mean_absolute_difference_in_changes_between_members_as_percent_of_their_mean_size": 26.7}}}, {"quantity": "the product's shortest bond from the centre to that ligand, in Å", "methods_and_checks": ["B3LYP-D4 in C-PCM water, with no outer waters. Each species' form was chosen by ωB97M-V, allowing for outer waters, and so needn't be its lowest without them, or in another method."], "members": [{"member": "q = +2", "note": "In [Zr(C₂H₄NO₂)(OH)(H₂O)₄]²⁺.", "B3LYP-D4": 2.117}, {"member": "q = 0", "note": "In [Zr(C₂H₄NO₂)(OH)₃(H₂O)].", "B3LYP-D4": 2.156}]}]}